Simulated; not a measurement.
{"formula": "Mg2ZnRuO6", "space_group": "R3", "property": "magnetic ground state among collinear orders", "method": {"name": "r²SCAN", "program": "dft", "known_error": "On oxides and halides that come out as metals without a U in our tests, it told rightly whether a magnet has a net moment or is an antiferromagnet in 25 of 44, and gave moments to 32 of 38 that have no magnetic order. Its competing phases and elements may have used any of our builds. Put on one zero, their energies agreed within 0.13 meV per atom in nine of ten, but about one magnetic run in fifty ended in another state."}, "notes": ["The moments are spins alone, and a site's is that within a sphere whose radius is about 0.4 of its atom's shortest bond. That holds only a third to three quarters of a 4d or 5d ion's spin.", "A label such as O1 counts that element's sites, in the structure's order.", "The polarisation is averaged over about 0.1 eV.", "Without a U, r²SCAN can turn an insulating oxide or halide with moments into a metal.", "r²SCAN can give a metal moments that are too large, or that the real one lacks, and can choose the wrong order."], "caution": "Some of these results are doubtful; see the notes after them.", "values": {"magnetic_order": "ferromagnetic", "kind_of_order_is_decided_in_this_method": true, "net_moment_μB_per_formula_unit": 2.0, "magnetisation_T": 0.22, "site_moments_μB": {"Ru": 1.08, "O1": 0.11}, "spin_polarisation_at_fermi_level_percent": 100, "whole_band_gap_of_the_insulating_spin_eV": 1.33, "list_of_orders": [{"order": "parallel spins", "energy_meV_per_magnetic_atom": 0}, {"order": "spins opposed in none of the Ru–Ru pairs at 5.11 Å and half at 5.45 Å", "energy_meV_per_magnetic_atom": 17.3}, {"order": "spins opposed in none of the Ru–Ru pairs at 5.11 Å and all at 5.45 Å", "energy_meV_per_magnetic_atom": 36}, {"order": "spins opposed in 2/3 of the Ru–Ru pairs at 5.11 Å and 1/3 at 5.45 Å", "energy_meV_per_magnetic_atom": 46}]}, "structure": {"cell": {"a": 5.114, "c": 13.729}, "sites": [["Mg", "3a", 0, 0, 0], ["Mg", "3a", 0, 0, 0.4965], ["Zn", "3a", 0, 0, 0.2171], ["Ru", "3a", 0, 0, 0.6994], ["O", "9b", 0.0004, 0.3633, 0.4333], ["O", "9b", -0.002, 0.7052, 0.6058]], "relaxed_in": "r²SCAN", "starting_structure": "a calculated one from the Alexandria database"}, "ground_state": {"method": "r²SCAN", "program": "dft", "energy_above_hull_meV_per_atom": 55}, "notes_on_the_results": {"notes": ["By their coarse meshes of k-points, the list's energies can be several meV off.", "This is the lowest state found from eight collinear starts. The list's distances and energies, per Ru, are from rougher runs with fewer k-points, on the structure relaxed from parallel spins. With the two compared states relaxed and with the full k-points, the best other state of short period (spins opposed in none of the pairs at 5.11 Å and all at 5.45 Å) lies 34 meV per Ru higher. An order that turns over less often, as with two layers up and two down, or unevenly, as with one spin in four, lies closer to parallel spins, at +16.1 meV per Ru with the full k-points, but isn't counted as the best other state. The list leaves out further states, from +50 up.", "The Ru ions lie on a symmetry axis and, by a rough count from the net moment, may have their d level partly filled. Uniform strains that split it led to no clearly lower state, but no run started from a Jahn–Teller distortion that alternates from ion to ion. So r²SCAN could have missed a gap that needs such a distortion, or an order of the orbitals or charges.", "It is a half-metal, with its gap in the minority spin.", "The ground state leaves out spin–orbit coupling, which is strong on Ru, and can change or remove the moments, and with them the order and any gap."]}}